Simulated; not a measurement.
{"formula": "Sc2Co4Ga3", "space_group": "C2/m", "property": "Bader charges", "method": {"name": "r²SCAN, with Bader's analysis of the density", "program": "our DFT code", "known_error": "In our tests on over 100 crystals, our DFT code's and VASP's mean charges of an element differed by 0.01 e in the median, and by about 0.3 e at most, in perchlorates, where our DFT code's match a calculation with all the electrons."}, "notes": ["Sites are numbered by element in the order of the structure's list, and are given only where an element's atoms differ by 0.05 e or more.", "A Bader charge is not an oxidation state: in a salt it's usually smaller, and in an alloy it also counts how the atoms share the space.", "Our own script averages the atoms' charges, and gives any maximum of the density on a bond between two like atoms of a non-metal or metalloid to those atoms.", "Electrons between the atoms, as in an electride, count as an atom's unless the density has a maximum there.", "The remaining notes are on the crystal's structure and ground state.", "r²SCAN puts the magnetic metals Cr, Fe and Co too low in energy beside many of their compounds, so one that has been made can seem unstable, most of all where that element is among its competing phases.", "r²SCAN can give a metal moments that are too large, or that the real one lacks, and can choose the wrong order."], "caution": "The crystal's structure or ground state is in some doubt; see the notes after the results.", "structure": {"cell": {"a": 7.339, "b": 4.326, "c": 7.877, "beta": 86}, "sites": [["Sc", "4i", 0.3424, 0, 0.7828], ["Co", "4i", -0.0164, 0, 0.3506], ["Co", "4i", 0.3276, 0, 0.1064], ["Ga", "2a", 0, 0, 0], ["Ga", "4i", 0.3141, 0, 0.4135]], "relaxed_in": "r²SCAN", "starting_structure": "a calculated one from the Alexandria database"}, "values": {"mean_charges_e": {"Sc": 1.46, "Co": -0.56, "Ga": -0.22}, "charges_of_unlike_sites_e": {"Co1": -0.47, "Co2": -0.66, "Ga1": -0.18, "Ga2": -0.24}, "mean_basin_volumes_Å3": {"Sc": 10.0, "Co": 14.7, "Ga": 15.4}}, "ground_state": {"method": "r²SCAN", "program": "our DFT code", "energy_above_hull_meV_per_atom": 54, "magnetic_order": "antiferromagnetic"}, "notes_on_the_results": {"notes": ["The remaining notes are on the crystal's structure and ground state.", "Against the structure on which the magnetic orders were first compared, the lowest one's relaxation strains the crystal by up to 3.5% and shifts atoms by up to 0.12 Å."]}, "run_times": {"this_property": ["Our DFT code, r²SCAN single point with Bader charges (18 atoms, 384 k-points, spin-polarised): 4.5 min on 16 vCPUs (Intel Xeon)."]}}